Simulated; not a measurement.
{"formula": "SrAu6Ga", "space_group": "R-3m", "property": "relaxed structure and formation energy", "method": {"name": "r²SCAN", "program": "dft", "known_error": "On alloys and other crystals with few anions or none in our tests, it missed measured formation enthalpies by 0.05 eV per atom and volumes by 1.5% on average. Its competing phases and elements may have used any of our builds. Put on one zero, their energies agreed within 0.13 meV per atom in nine of ten, but about one magnetic run in fifty ended in another state."}, "notes": ["A learned potential took the relaxation's first steps, and DFT finished it. No distortion of lower symmetry was looked for, except any that an order of spins or orbitals brings, so the crystal may be unstable against one.", "The values with spin–orbit coupling rest on a further run, with no atom moved. All the others leave it out.", "The hull is built from a list of measured and predicted phases of these elements, in the same method. Most of those were relaxed by a learned potential and then loosely by DFT, which in a few left the potential's cell as it was.", "In our tests the cohesive energies of 22 transition metals missed by 0.4 eV per atom on average, and a compound carries its elements' errors in proportion.", "The states at the Fermi level are averaged over about 0.1 eV.", "The formation energy is relative to fcc Sr (ferromagnetic in r²SCAN, unlike the real metal; the moments lower that metal by about 8 meV per Sr atom), fcc Au and α-Ga.", "Our list of phases has no other structure of this formula, so none was compared."], "structure": {"cell": {"a": 6.944, "c": 12.611}, "sites": [["Sr", "3a", 0, 0, 0], ["Au", "18h", 0.1313, 0.8687, 0.2275], ["Ga", "3b", 0, 0, 0.5]], "relaxed_in": "r²SCAN", "before_relaxation": {"source": "a calculated one from the Alexandria database", "space_group": "R-3m", "cell": {"a": 7.037, "c": 12.715}, "sites": [["Sr", "3a", 0, 0, 0], ["Au", "18h", 0.1313, 0.8687, 0.2277], ["Ga", "3b", 0, 0, 0.5]]}}, "values": {"formation_energy_eV_per_atom": -0.357, "energy_above_hull_meV_per_atom": 60, "cohesive_energy_eV_per_atom": 3.5, "band_gap_eV": 0.0, "states_at_fermi_level_per_eV_per_atom": 0.21, "unenhanced_sommerfeld_coefficient_mJ_per_K2_per_mol_of_atoms": 0.49, "density_g_per_cm3": 12.67, "volume_Å3_per_atom": 21.94, "magnetic_order": "none", "formation_energy_with_spin_orbit_eV_per_atom": -0.355, "band_gap_with_spin_orbit_eV": 0.0, "states_at_fermi_level_with_spin_orbit_per_eV_per_atom": 0.22, "dimensions_of_bonding": 3, "is_polar": false, "nearest_neighbours_Å": {"Au–Ga": 2.55, "Sr–Au": 3.28}, "neighbours": {"Sr": "18 Au (6 at 3.28 and 12 at 3.74 Å)", "Au": "1 Ga at 2.55 Å, 5 Au (2 at 2.74, 1 at 2.80 and 2 at 2.87 Å) and 3 Sr (1 at 3.28 and 2 at 3.74 Å)", "Ga": "6 Au at 2.55 Å"}, "lowest_mixture_of_other_formulas": [{"formula": "SrAu5", "space_group": "P6/mmm", "share_of_atoms": 0.75, "formation_energy_eV_per_atom": -0.482, "structure_is_from": "the Materials Project"}, {"formula": "AuGa", "space_group": "Pnma", "share_of_atoms": 0.25, "formation_energy_eV_per_atom": -0.219, "structure_is_from": "the Materials Project"}], "energy_above_that_mixture_meV_per_atom": 60}, "notes_on_the_results": {"notes": ["No lower state came from starting with parallel spins."]}, "run_times": {"relaxation_and_ground_state": ["The learned potential PET-MAD, first guess at the structure, which DFT may not use (8 atoms): 11 s on 4 vCPUs (AMD EPYC).", "r²SCAN single point, 5 runs (8 atoms): from 8 s (175 k-points, light settings) to 19 s (576 k-points) on 4 vCPUs (AMD EPYC), summing to 64 s.", "r²SCAN relaxation (8 atoms, 256 k-points, 7 steps): 9 s on 16 vCPUs (AMD EPYC).", "r²SCAN single point with band energies (8 atoms, 7×7×7 k-mesh, bands at 158 k-points): 13 s on 16 vCPUs (AMD EPYC).", "r²SCAN single point with density of states (8 atoms, 5×5×5 k-mesh, 10×10×10 k-mesh for the density of states): 19 s on 4 vCPUs (AMD EPYC).", "r²SCAN+SOC single point with density of states (8 atoms, 5×5×5 k-mesh, 10×10×10 k-mesh for the density of states): 22 s on 16 vCPUs (AMD EPYC).", "Together these used 18 vCPU-minutes."]}}